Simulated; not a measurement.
{"formula": "AgPbPuSe3", "space_group": "P2_1/m", "property": "Bader charges", "method": {"name": "r²SCAN+rVV10, with Bader's analysis of the density", "program": "our DFT code", "known_error": "In our tests on over 100 crystals, our DFT code's and VASP's mean charges of an element differed by 0.01 e in the median, and by about 0.3 e at most, in perchlorates, where our DFT code's match a calculation with all the electrons."}, "notes": ["Sites are numbered by element in the order of the structure's list, and are given only where an element's atoms differ by 0.05 e or more.", "A Bader charge is not an oxidation state: in a salt it's usually smaller, and in an alloy it also counts how the atoms share the space.", "Our own script averages the atoms' charges, and gives any maximum of the density on a bond between two like atoms of a non-metal or metalloid to those atoms.", "The values leave out spin–orbit coupling.", "The remaining notes are on the crystal's structure and ground state.", "A partly filled 5f shell has several states in r²SCAN, and a calculation can end in one that is up to 0.1 eV per atom above the lowest, with another gap and another ranking of the magnetic orders.", "r²SCAN puts the filled 5f levels of plutonium too high and the empty ones too low, so the real gap may be much wider than r²SCAN's.", "The ground state's two gaps alone don't show whether spin–orbit coupling has inverted the bands.", "r²SCAN+rVV10 can choose the wrong magnetic order, or give one to a crystal that really has none."], "caution": "The crystal's structure or ground state is in some doubt; see the notes after the results.", "structure": {"cell": {"a": 8.45, "b": 4.217, "c": 9.166, "beta": 103.16}, "sites": [["Ag", "2e", 0.0888, 0.25, 0.0779], ["Pb", "2e", 0.1914, 0.25, 0.7333], ["Pu", "2e", 0.6742, 0.25, 0.6706], ["Se", "2e", 0.0999, 0.25, 0.3715], ["Se", "2e", 0.5697, 0.25, 0.3424], ["Se", "2e", 0.7452, 0.25, 0.9946]], "relaxed_in": "r²SCAN+rVV10", "starting_structure": "a calculated one from the Alexandria database"}, "values": {"mean_charges_e": {"Ag": 0.18, "Pb": 1.03, "Pu": 1.7, "Se": -0.97}, "charges_of_unlike_sites_e": {"Se1": -1.0, "Se2": -1.1, "Se3": -0.8}, "mean_basin_volumes_Å3": {"Ag": 18.9, "Pb": 25.4, "Pu": 21.1, "Se": 31.2}}, "ground_state": {"method": "r²SCAN+rVV10", "program": "our DFT code", "energy_above_hull_meV_per_atom": 45, "magnetic_order": "ferromagnetic", "kind_of_order_is_decided_in_this_method": false}, "notes_on_the_results": {"notes": ["The remaining notes are on the crystal's structure and ground state.", "The ground state's moments on plutonium are the spins alone, without the orbital moments that spin–orbit coupling brings. The real moments on plutonium, and their order, may be quite different, or they may vanish.", "The magnetic order is undecided, since the lowest states are too close to rank with confidence.", "The gap depends on the order: in r²SCAN+rVV10 and on the same k-points, another state, with opposed spins and no net moment, has a gap that is 0.37 eV wider."]}, "run_times": {"this_property": ["Our DFT code, r²SCAN+rVV10 single point with Bader charges (12 atoms, 144 k-points, spin-polarised): 94 s on 16 vCPUs (Intel Xeon)."]}}